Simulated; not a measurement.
{"formula": "SrYb(OH)2Cl2", "space_group": "P3m1", "property": "effective masses", "method": {"name": "r²SCAN without spin–orbit coupling or phonons, as the bare bands' conductivity masses, averaged over each edge's carriers at 300 K", "program": "The DFT code and BoltzTraP2 26.3.1"}, "notes": ["A carrier's mass is the harmonic mean over directions.", "The distance to the next band is the least at one k-point, among the states within 0.1 eV of the edge.", "Spin–orbit coupling on its heavy atoms can change the masses markedly.", "Values are capped at 50 mₑ. A heavier mass is only rough, and the interpolation's noise can make it far too light.", "r²SCAN puts ytterbium's filled 4f states too high, so the holes here may be theirs where a real crystal's aren't.", "The remaining notes are on the crystal's structure and ground state.", "r²SCAN binds trivalent Yb too weakly, by about 0.6 eV for each Yb atom beyond its usual error, and divalent YbCl₂ by 0.4, in our tests against measurement.", "r²SCAN puts ytterbium's filled 4f states too high, so the real gap may be much wider than r²SCAN's.", "With spin–orbit coupling a gap in r²SCAN is usually too narrow, so it needn't be nearer the real one than the gap without."], "caution": "Some of these results are doubtful; see the notes after them.", "structure": {"cell": {"a": 4.019, "c": 9.811}, "sites": [["Sr", "1a", 0, 0, 0], ["Yb", "1b", "1/3", "2/3", 0.4985], ["O", "1c", "2/3", "1/3", 0.4384], ["O", "1c", "2/3", "1/3", 0.9269], ["H", "1c", "2/3", "1/3", 0.3399], ["H", "1c", "2/3", "1/3", 0.8285], ["Cl", "1a", 0, 0, 0.6783], ["Cl", "1b", "1/3", "2/3", 0.1963]], "relaxed_in": "r²SCAN", "starting_structure": "a calculated one from the Open Quantum Materials Database"}, "values": {"electron_mass_mₑ": 0.45, "electron_masses_by_direction_mₑ": {"in the ab plane": 0.44, "along c": 0.46}, "electron_density_of_states_mass_mₑ": 0.45, "effective_density_of_conduction_states_at_300_K_per_cm3": 7.6e+18, "conduction_bottom_at": "Γ", "distance_to_the_next_conduction_band_eV": 1.0, "hole_mass_mₑ": "over 50", "hole_masses_by_direction_mₑ": {"in the ab plane": "over 50", "along c": "over 50"}, "hole_density_of_states_mass_mₑ": "over 50", "valence_top_at": "K", "distance_to_the_next_valence_band_eV": 0.0}, "ground_state": {"method": "r²SCAN", "program": "dft", "energy_above_hull_meV_per_atom": 72, "magnetic_order": "none"}, "notes_on_the_results": {"notes": ["Holes, whose edge lies at K: 77 mₑ in the ab plane and 7800 along c, with a harmonic mean of 120. Their density-of-states mass, with all bands and valleys, is 52 mₑ. At the edge's own wavevector, the next band lies 0.07 eV lower. Among the states within 0.1 eV of the edge, that vertical distance falls to zero.", "HSE06 puts the valence top at H, so the holes' masses may differ from these.", "The gap of these bands, 0.26 eV, is well under HSE06's, 2.24, so their edges may be other states than the real ones, or have other shapes.", "The remaining notes are on the crystal's structure and ground state.", "Spin–orbit coupling takes the ground state's density of states at the Fermi level from 0.00 to 3.24 per eV per atom."], "on_the_method": {"known_error": "We have no test on bands as narrow as its holes', whose masses depend strongly on the functional, and whose real carriers often hop as small polarons."}}, "run_times": {"this_property": ["r²SCAN single point with band energies, 3 runs (8 atoms, 243 k-points): from 10 s (bands at 36 k-points) to 16 s (bands at 58 k-points) on 4 vCPUs (Intel Xeon), summing to 39 s.", "r²SCAN single point with band energies, 2 runs (8 atoms, 243 k-points, bands at 320 k-points): 11 to 12 s each on 16 vCPUs (Intel Xeon).", "BoltzTraP2, band interpolation and Boltzmann transport (8 atoms, 8 bands, 129 irreducible k-points): 8 s on 4 vCPUs (AMD EPYC).", "Together these used 9.3 vCPU-minutes."]}}